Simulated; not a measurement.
{"formula": "BiTiO3Cl", "space_group": "C2/m", "property": "refractive index and optical absorption", "method": {"name": "r²SCAN+rVV10 by independent particles, moved to HSE06's gap, without excitons, local fields, phonons or spin–orbit coupling", "program": "dft", "known_error": "In our tests on 54 crystals with direct gaps over 1.2 eV, it missed the refractive index measured below the gap by 3% on average, while Abbe numbers were about a quarter too high, and absorption near the edge was often only half the measured."}, "notes": ["Local fields would lower the index and the absorption most for light polarised perpendicular to its layers. In our tests on four layered semiconductors, that index less the one within the layers was 0.2 to 0.6 too high, so a large birefringence may be half the real one, and a small one many times too small or of the wrong sign. If p, d or f levels of Bi form a band edge, spin–orbit coupling mixes them, which can brighten a weak or forbidden transition, though not one that parity forbids, and can shrink the spread between polarisations.", "The onsets share the error of HSE06's gap. In our tests on 25 oxides of early transition metals to which it gave 2 to 4 eV, HSE06 missed the measured gap, mostly an edge of absorption, by 0.4 eV on average, and was usually too wide.", "Coordinates of k are in the reciprocal axes of the conventional cell.", "The remaining notes are on the crystal's structure and ground state.", "Without spin–orbit coupling, a wide gap in r²SCAN+rVV10 of an oxide of Bi is typically within about 10% of the measured edge of absorption.", "With spin–orbit coupling a gap in r²SCAN+rVV10 is usually too narrow, so it needn't be nearer the real one than the gap without."], "caution": "Some of these results are doubtful; see the notes after them.", "structure": {"cell": {"a": 9.602, "b": 3.854, "c": 10.802, "beta": 108.16}, "sites": [["Bi", "4i", 0.2302, 0, 0.2091], ["Ti", "4i", 0.3769, 0, 0.5621], ["O", "4i", 0.164, 0, 0.4441], ["O", "4i", 0.3355, 0, 0.7208], ["O", "4i", 0.4181, 0, 0.3848], ["Cl", "4i", 0.1004, 0, 0.8907]], "relaxed_in": "r²SCAN+rVV10", "starting_structure": "a calculated one, made by putting other elements into a structure from the Materials Project or the Crystallography Open Database and relaxing it with the learned potential PET-OMat"}, "values": {"refractive_index_at_long_wavelengths": 2.27, "electronic_permittivity": 5.14, "refractive_index_at_589_nm": 2.36, "refractive_index_at_589_nm_by_polarisation": {"at 35° from c": 2.27, "along b": 2.37, "at 17° from a": 2.42}, "birefringence_at_long_wavelengths": 0.126, "birefringence_at_589_nm": 0.146, "abbe_number": 19, "onset_of_direct_absorption_at_1_per_μm_eV": 4.07, "onset_above_band_gap_eV": 0.29, "onset_of_direct_absorption_at_10_per_μm_eV": 4.31, "direct_absorption_at_589_nm_per_μm": 0, "efficiency_of_an_ideal_solar_cell_0.5_μm_thick_by_direct_absorption_percent": 0.0}, "ground_state": {"method": "r²SCAN+rVV10", "program": "dft", "energy_above_hull_meV_per_atom": 38, "magnetic_order": "none"}, "notes_on_the_results": {"notes": ["Every transition is moved up by 0.93 eV, which makes the least direct gap 4.07 eV, as in HSE06. The band gap in HSE06 is 3.78 eV, and without phonons nothing is absorbed between the two.", "The transition across r²SCAN+rVV10's least direct gap, at a point near k = (0.79, 0, 0.13), is weak: its Kane energy 2|p|²/m is 0.70 eV, as a mean over polarisations. The first transition at that point whose mean Kane energy is 1 eV or more lies 0.31 eV higher.", "Some polarisation reaches 1 per μm at 4.07 eV, and at 4.26 eV all of them do, a spread of 0.19 eV. The first polarisation lies along b and the last at 36° from c, 90° apart.", "Up to 11 eV, the mean ε₂, smoothed by 0.1 eV, has peaks of 8.0 at 6.2 eV and 6.5 at 8.3 eV.", "Spin–orbit coupling, which is left out, narrows the least direct gap by 0.38 eV, and may move the onsets by as much."]}, "run_times": {"this_property": ["HSE06 single point with band energies (12 atoms, 54 k-points, bands at 7 k-points): 35 s on 16 vCPUs (Intel Xeon).", "r²SCAN+rVV10 single point with independent-particle optics (12 atoms, 108 k-points, 102 bands, k·p interpolation between the k-points): 79 s on 4 vCPUs (Intel Xeon).", "r²SCAN+rVV10 single point with independent-particle optics (12 atoms, 108 k-points, 1 k-point for the optics, 31 empty bands): 45 s on 4 vCPUs (Intel Xeon).", "Together these used 18 vCPU-minutes."]}}